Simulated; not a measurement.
{"formula": "C22H24CoN4O8", "space_group": "P-1", "property": "band gap and magnetic moments under pressure", "method": {"name": "r²SCAN+rVV10, from cells of slightly less and more volume with the shape and atoms relaxed, at 0 K", "program": "dft", "known_error": "In our tests of r²SCAN on nine mostly stiff crystals without moments, the gap's dE/d ln V was on average 1.0 eV from the measured one and its dE/dP 7 meV per GPa, though a soft crystal's error per GPa can be many times that, and those tests say nothing of a magnet's slopes."}, "notes": ["Its molecules, chains or layers are only weakly bound to one another, so the modulus, and any slope per GPa, is rough.", "The remaining notes are on the crystal's structure and ground state.", "Without a U, the gap in r²SCAN+rVV10 of a compound with moments on an open d shell can be several times too narrow.", "r²SCAN+rVV10 can choose the wrong magnetic order, or give one to a crystal that really has none."], "caution": "Some of these results are doubtful; see the notes after them.", "structure": {"cell": {"a": 7.286, "b": 8.823, "c": 9.205, "alpha": 79.23, "beta": 80.43, "gamma": 70.46}, "sites": [["N", "2i", 0.1507, 0.9506, 0.7898], ["N", "2i", 0.297, 0.7894, 0.6162], ["H", "2i", 0.047, 0.295, 0.7031], ["H", "2i", 0.0469, 0.5987, 0.0448], ["H", "2i", 0.1117, 0.4098, 0.4385], ["H", "2i", 0.2354, 0.6935, 0.8427], ["H", "2i", 0.2322, 0.4396, 0.0492], ["H", "2i", 0.2134, 0.7066, 0.1069], ["H", "2i", 0.2666, 0.2338, 0.2477], ["H", "2i", 0.2785, 0.7262, 0.3476], ["H", "2i", 0.3712, 0.7953, 0.0666], ["H", "2i", 0.3684, 0.9343, 0.31], ["H", "2i", 0.3876, 0.0575, 0.9089], ["H", "2i", 0.4563, 0.4728, 0.2464], ["Co", "1a", 0, 0, 0], ["C", "2i", 0.115, 0.2164, 0.6188], ["C", "2i", 0.1516, 0.2795, 0.4712], ["C", "2i", 0.1682, 0.0477, 0.6541], ["C", "2i", 0.2287, 0.8001, 0.7616], ["C", "2i", 0.2414, 0.1789, 0.3615], ["C", "2i", 0.2589, 0.9478, 0.5428], ["C", "2i", 0.3003, 0.1681, 0.9588], ["C", "2i", 0.2982, 0.011, 0.3952], ["C", "2i", 0.3778, 0.6287, 0.4136], ["C", "2i", 0.3987, 0.6431, 0.5574], ["C", "2i", 0.4791, 0.4856, 0.3562], ["O", "2i", 0.1208, 0.1868, 0.9961], ["O", "2i", 0.156, 0.5333, 0.1006], ["O", "2i", 0.2299, 0.8141, 0.1001], ["O", "2i", 0.386, 0.2648, 0.9744]], "relaxed_in": "r²SCAN+rVV10", "starting_structure": "a measured one from the Crystallography Open Database"}, "values": {"gap_slope_with_pressure_meV_per_GPa": -10.3, "gap_slope_with_log_volume_eV": 0.17, "least_direct_gap_slope_with_log_volume_eV": 0.18, "log_moment_slope_with_log_volume": -0.03, "hydrostatic_bulk_modulus_GPa": 16.6}, "ground_state": {"method": "r²SCAN+rVV10", "program": "dft", "energy_above_hull_meV_per_atom": 158, "band_gap_eV": 1.82, "magnetic_order": "ferromagnetic", "kind_of_order_is_decided_in_this_method": false}, "notes_on_the_results": {"notes": ["With 2% less and more volume (steps of 0.02 in ln V), and the shape and atoms relaxed, in the same magnetic order, the pressure changes by +0.34 and −0.32 GPa, which is a bulk modulus of 16.6 GPa. Each 1% of volume changes a by 0.56%, b by 0.53% and c by 0.30%, and the angles too.", "The r²SCAN+rVV10 gap changes by −3 meV when squeezed and by +4 meV when stretched, so dE/d ln V is 0.17 eV and dE/dP is −10.3 meV per GPa.", "The gap stays direct, so the least direct gap has nearly the same slope.", "The integral of the spin density's size, which is 0.05 μB per atom, changes by +0.06% when squeezed and by −0.06% when stretched, so d ln m/d ln V is −0.03. The net moment doesn't change.", "A slope of under 1 eV in the volume is within the method's error, so even its sign is unsure.", "The remaining notes are on the crystal's structure and ground state.", "Its volume ends 6% smaller than in the measured structure from which it began. The calculation leaves out thermal and zero-point expansion.", "The magnetic order is undecided, since the lowest states are too close to rank with confidence. The spins lie 7.3 Å or more apart and hardly couple, so they would be paramagnetic at all but the lowest temperatures."]}, "run_times": {"this_property": ["r²SCAN+rVV10 relaxation in a fixed cell, 11 runs (59 atoms, 80 k-points, spin-polarised): from 67 s (1 step) to 4.1 min (9 steps) on 16 vCPUs (AMD EPYC), summing to 33 min.", "r²SCAN+rVV10 single point with band energies, 3 runs (59 atoms, 80 k-points, bands at 65 k-points, spin-polarised): 68 to 78 s each on 16 vCPUs (AMD EPYC), summing to 3.6 min.", "Together these used 9.7 vCPU-hours."]}}